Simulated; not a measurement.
{"formula": "BaNb8O14", "space_group": "Pbam", "property": "lattice thermal conductivity", "of": {"temperature_K": 600}, "method": {"name": "the phonons' Boltzmann equation with three-phonon, four-phonon and isotope scattering, and wave-like tunnelling between branches, on forces from r²SCAN", "program": "The DFT code, phono3py 4.13 and FourPhonon 1.3, with our own scripts for the force constants", "known_error": "In our test of r²SCAN near 300 K on 44 crystals that are bonded in three dimensions, it lay typically 13% above single crystals' measured values and 50% above polycrystals', and one in ten was off by a factor of 2."}, "notes": ["The crystal is taken as perfectly ordered, and any mixing of its elements on one kind of site, as in a solid solution, would usually lower the conductivity, and greatly if their masses differ widely.", "The conductivity is a mean over directions, for the perfect lattice as it is at 0 K, whether or not that survives to this temperature.", "The force constants were fitted to the forces in 36 randomly displaced supercells, with Born charges found by perturbation theory with r²SCAN.", "The strongest bonds set the cubic forces' share, which says little of a loosely held atom.", "The carriers' medians are weighted by the heat that each mode carries, and that of the free path needn't be the product of the other two. These medians follow whichever modes still carry the heat, so more scattering can raise them.", "Branches are counted from the lowest at each wavevector.", "The phonons' mesh has 105 wavevectors, and a listed mode's share of the heat is that of all its equivalent wavevectors together. The modes nearest Γ also stand for the longer waves that the mesh misses, so their shares, and those of the lowest frequencies, depend on the mesh.", "Tunnelling between branches is in the conductivity, and is left out of the shares of the heat and of the medians.", "The grains' walls are taken to scatter every phonon. The values by axis within one grain have the bulk crystal's tunnelling.", "An element's sites are numbered in the order in which the structure lists them.", "Wavevectors q are in the reciprocal axes of the conventional cell."], "caution": "The crystal's structure or ground state is in some doubt; see the notes after the results.", "values": {"conductivity_W_per_m_K": 3.3, "conductivity_by_axis_W_per_m_K": {"a": 2.7, "b": 3.2, "c": 3.9}, "isotopically_pure_conductivity_W_per_m_K": 3.3, "conductivity_in_100_nm_grains_W_per_m_K": 2.5, "conductivity_by_axis_within_one_100_nm_grain_W_per_m_K": {"a": 1.9, "b": 2.5, "c": 3.1}, "frequency_below_which_heat_is_carried_in_100_nm_grains_cm-1": {"50%": 74, "90%": 214}, "percent_of_heat_by_the_lowest_three_branches_in_100_nm_grains": 57, "lattice_thermal_diffusivity_mm2_per_s": 1.1, "isochoric_heat_capacity_MJ_per_m3_K": 3.1, "heat_carriers": {"median_free_path_nm": 29, "median_speed_km_per_s": 3.6, "median_lifetime_ps": 7.7, "percent_of_heat_capacity_that_carries_half_the_heat": 0.37}, "frequency_below_which_heat_is_carried_cm-1": {"50%": 60, "90%": 184}, "percent_of_heat_by_frequency_cm-1": {"0 to 50": 31, "50 to 100": 45, "100 to 150": 10, "150 to 200": 5, "200 to 250": 3, "250 to 300": 2, "over 300": 4}, "percent_of_heat_by_branch": {"1": 30, "2": 20, "3": 16, "4": 6, "5": 3, "6": 1, "7 to 138": 24}, "modes_that_carry_the_most_heat": [{"branch": 3, "at": "q = (0, 0, 1/7)", "equivalent_wavevectors": 2, "frequency_cm-1": 60, "speed_km_per_s": 7.0, "lifetime_ps": 14, "percent_of_heat": 6.0}, {"branch": 3, "at": "q = (1/5, 0, 0)", "equivalent_wavevectors": 2, "frequency_cm-1": 45, "speed_km_per_s": 6.1, "lifetime_ps": 22, "percent_of_heat": 5.9}, {"branch": 1, "at": "q = (1/5, 0, 1/7)", "equivalent_wavevectors": 4, "frequency_cm-1": 40, "speed_km_per_s": 3.6, "lifetime_ps": 24, "percent_of_heat": 4.7}, {"branch": 4, "at": "q = (0, 1/3, 0)", "equivalent_wavevectors": 2, "frequency_cm-1": 77, "speed_km_per_s": 5.9, "lifetime_ps": 9.8, "percent_of_heat": 4.5}, {"branch": 1, "at": "q = (1/5, 1/3, 0)", "equivalent_wavevectors": 4, "frequency_cm-1": 48, "speed_km_per_s": 3.7, "lifetime_ps": 13, "percent_of_heat": 3.5}, {"branch": 1, "at": "q = (1/5, 1/3, 1/7)", "equivalent_wavevectors": 8, "frequency_cm-1": 58, "speed_km_per_s": 3.6, "lifetime_ps": 8.4, "percent_of_heat": 3.4}, {"branch": 3, "at": "q = (1/5, 0, 1/7)", "equivalent_wavevectors": 4, "frequency_cm-1": 75, "speed_km_per_s": 5.9, "lifetime_ps": 6.4, "percent_of_heat": 3.2}, {"branch": 1, "at": "q = (0, 0, 1/7)", "equivalent_wavevectors": 2, "frequency_cm-1": 34, "speed_km_per_s": 4.2, "lifetime_ps": 21, "percent_of_heat": 3.1}], "heat_capacity_weighted_anharmonic_linewidth_percent_of_frequency": 3.0, "cubic_forces_at_classical_thermal_displacements_percent_of_harmonic": 19, "four_phonon_percent_of_heat_carrying_phonons_scattering": 6, "tunnelling_percent_of_conductivity": 19}, "structure": {"cell": {"a": 9.379, "b": 10.283, "c": 5.956}, "sites": [["Ba", "2a", 0, 0, 0], ["Nb", "4g", 0.119, 0.3351, 0], ["Nb", "4h", 0.1185, 0.8368, 0.5], ["Nb", "8i", 0.1238, 0.5763, 0.2311], ["O", "2b", 0, 0, 0.5], ["O", "2d", 0, 0.5, 0.5], ["O", "4g", 0.2431, 0.1554, 0], ["O", "4h", 0.2305, 0.6789, 0.5], ["O", "8i", 0.0063, 0.7534, 0.2477], ["O", "8i", 0.2435, 0.9127, 0.2508]], "relaxed_in": "r²SCAN", "starting_structure": "a calculated one from the Materials Project"}, "ground_state": {"method": "r²SCAN", "program": "dft", "energy_above_hull_meV_per_atom": 0, "magnetic_order": "none"}, "notes_on_the_results": {"notes": ["The conductivity would be 6% higher without four-phonon scattering, and unchanged in the relaxation-time approximation.", "Our own correction for the longest sound waves, which phono3py's mesh samples poorly, gives 17% of the conductivity.", "Tunnelling isn't calculated again for the mean values without four-phonon scattering, with one isotope of each element and in grains, but is held at 0.64 W/(m K).", "By the fitted force constants, the lowest optical mode at Γ is 81 cm⁻¹, moving the atoms mostly along c, with 84% of its kinetic energy on Ba and 15% on Nb (12% on Nb2); and the lowest mode of the waves that double the cell, at q = (0, 1/2, 0), is 64 cm⁻¹, moving the atoms mostly along c, with 54% of its kinetic energy on Nb (25% on Nb3 and 16% on Nb2), 33% on Ba and 13% on O.", "A separate calculation of its harmonic spectrum, by frozen waves, found no imaginary mode at its own wavevectors.", "The remaining notes are on the crystal's structure and ground state.", "In r²SCAN, a gap as narrow as this crystal's is often half the real one, or less."]}, "run_times": {"this_property": ["Drawing of randomly displaced supercells: 3 s on 4 vCPUs (Intel Xeon).", "r²SCAN single point, 40 runs: from 77 s (138 atoms, 12 k-points) to 13 min (230 atoms, 32 k-points) on 16 vCPUs (AMD EPYC), summing to 2.5 h.", "r²SCAN DFPT permittivity and Born charges with their ground state (46 atoms, 72 k-points, further k-points of its own for the field's response): 7.8 min on 16 vCPUs (AMD EPYC).", "phono3py and FourPhonon, phonon Boltzmann transport with three-phonon scattering and randomly sampled four-phonon processes, after a fit of force constants to given forces (46 atoms, 105 three-phonon q-points): 9.8 min on 16 vCPUs (AMD EPYC).", "Together these used 44 vCPU-hours."]}}